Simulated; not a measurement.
{"formula": "MgZn2BeO4", "space_group": "I-42m", "property": "elastic stiffness", "method": {"name": "r²SCAN, from the stresses under strains of about 1% with the atoms relaxed, at 0 K", "program": "dft", "known_error": "In our tests of r²SCAN on semiconductors and insulators without moments, the bulk modulus was typically 6% from the measured one (167 crystals), and the shear modulus 4%, mostly too high (57)."}, "notes": ["The constants are the independent ones, in Voigt's notation, with x along a and y in the plane of a and b.", "The first three moduli are a polycrystal's, as Hill's means of Reuss's and Voigt's bounds, and they give the sound speeds and the Debye temperature. The hydrostatic bulk modulus is a single crystal's, in the limit of zero pressure. The minimum conductivity is Cahill's estimate of what vibrations alone would carry in the same solid fully disordered, at high temperature, and isn't the crystal's.", "An elastically stable crystal can still have unstable vibrations.", "The remaining notes are on the crystal's structure and ground state.", "The gap in r²SCAN is typically 20 to 30% too narrow, by our tests."], "structure": {"cell": {"a": 4.387, "c": 8.591}, "sites": [["Mg", "2a", 0, 0, 0], ["Zn", "4d", 0, 0.5, 0.25], ["Be", "2b", 0, 0, 0.5], ["O", "8i", 0.2212, 0.2212, 0.3888]], "relaxed_in": "r²SCAN", "starting_structure": "a calculated one from the Alexandria database"}, "values": {"bulk_modulus_GPa": 158, "shear_modulus_GPa": 61.6, "young_modulus_GPa": 164, "poisson_ratio": 0.33, "elastically_stable": true, "elastic_constants_GPa": {"C11": 211, "C12": 131, "C13": 138, "C33": 191, "C44": 96.3, "C66": 83.5}, "density_g_per_cm3": 4.58, "hydrostatic_bulk_modulus_GPa": 158, "bulk_modulus_bounds_GPa": [158, 158], "shear_modulus_bounds_GPa": [54.1, 69.0], "universal_anisotropy_index": 1.4, "bulk_over_shear_modulus": 2.57, "young_moduli_along_x_y_z_GPa": [103, 103, 80.1], "linear_compressibilities_along_x_y_z_per_TPa": [1.95, 1.95, 2.43], "longitudinal_sound_speed_km_per_s": 7.24, "transverse_sound_speed_km_per_s": 3.67, "mean_sound_speed_km_per_s": 4.11, "debye_temperature_K": 562, "minimum_lattice_thermal_conductivity_W_per_m_K": 1.7}, "ground_state": {"method": "r²SCAN", "program": "dft", "energy_above_hull_meV_per_atom": 76, "magnetic_order": "none"}, "run_times": {"this_property": ["r²SCAN relaxation in a fixed cell for the elastic constants, 4 runs (8 atoms, 245 k-points): from 12 s to 40 s (both of those: 5 steps) on 4 vCPUs (Intel Xeon), summing to 85 s."]}}